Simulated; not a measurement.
{"molecule": "Cu(OH)(dmap)", "what": "The cross section and rate for the ionisation of (1-dimethylamino-2-propoxo)(hydroxo)copper by electrons, with its polarisability, in the gas", "formula": "C5H13CuNO2", "ligands": {"OH": "hydroxo", "dmap": "1-dimethylamino-2-propoxo"}, "about": "Each species is calculated as one molecule in vacuum, in its lowest form found. Molecules are chosen to fill series, and some have never been made.", "series": ["The ions of M(OH)(dmap), in the gas", "The ions of Cu(dmap)X, in the gas", "The ions of Cu(OH)X, in the gas", "The ions of Cu(OH)₂₋ₙ(dmap)ₙ, in the gas"], "method": {"structure": "The lowest form found of the neutral, a doublet, from starts that the learned potential OrbMol-v2 proposed. It was relaxed in ωB97X-D3(BJ), in PySCF.", "cross_section": "The binary-encounter-Bethe (BEB) model of Kim and Rudd (Phys. Rev. A 50, 3954), a formula with no fitted constant, on the binding and kinetic energies of Hartree–Fock orbitals from PySCF 2.15.1. Those are in def2-TZVP. The level with the largest share (91%) of the orbital that ωB97X-D3(BJ)'s ion lacks is moved to ωB97M-V's vertical ionisation energy, as is any that lies above that, and the others keep Hartree–Fock's energies, which are often too deep. The rates depend strongly on those levels, so they're rougher than the peak. It's the total over all the ions that a collision gives, but leaves out excitation followed by autoionisation. Orbitals of like energies are listed together. Atoms beyond Ne have that basis uncontracted, and SBKJC core potentials, after Huo and Kim (Chem. Phys. Lett. 319, 576). Ionisation from those cores is left out.", "on_G₀W₀'s_levels": "The same sum, on ωB97X-D3(BJ)'s orbitals in that basis, with their binding energies from PySCF's G₀W₀ (density-fitted, by analytic continuation), and with no level moved. Each estimates a band of the photoelectron spectrum, without spin–orbit coupling, though beyond about 20 eV a real band often breaks up into satellites. Levels that DFT puts deeper than 40 eV only keep DFT's energies, and are marked so. A level's make-up is Löwdin's, in the free atoms' orbitals. Each spin has levels of its own, which only roughly stand for the ion's multiplets.", "dipole_and_polarisability": "ωB97M-V without its VV10 term, in PySCF, with all electrons in x2c-TZVPPall and diffuse functions. The polarisability is the electronic part alone, from the dipole in small static fields."}, "checks_against_measurements": ["On 1 measured peak cross section of a transition metal's compound, BEB on Hartree–Fock's levels is off by 0.30 Å² (2.0%), but that is too few to judge. BEB on G₀W₀'s levels is off by 9.7%.", "The rates, and the cross sections away from the peak, aren't checked.", "On 23 measured first photoelectron bands of transition metals' compounds (mostly closed shells), G₀W₀ is off by a mean of 0.25 eV (2.6%) and at most 0.7 eV, which passes the limit of 5% that was set beforehand. Their deeper levels aren't checked.", "On 16 measured polarisabilities (of hydrides, halides, three metallocenes and OsO4), ωB97M-V is off by a mean of 0.31 Å³ (3.6%), which passes the limit of 6% that was set beforehand, as do its trends. It had no case like this one, so this counts as unchecked."], "vertical_ionisation_energy_eV": {"ωB97M-V": 8.53, "PBE0-D3(BJ)": 8.28, "r²SCAN-D4": 7.93, "B2GP-PLYP-D3(BJ)": 8.72}, "Hartree–Fock_orbitals_[binding_eV,kinetic_eV,electrons]": [[10.5, 60.0, 2, "moved to the ionisation energy"], [10.8, 68.5, 1], [11.2, 57.1, 1], [11.4, 57.6, 1], [11.6, 64.1, 2], [11.8, 51.1, 1], [12.4, 56.3, 1], [12.4, 64.4, 1], [13.5, 39.1, 3], [13.8, 40.1, 1], [14.0, 45.5, 2], [14.4, 34.3, 2], [14.8, 31.6, 2], [15.3, 35.8, 2], [15.5, 68.2, 1], [15.7, 33.0, 1], [15.7, 56.3, 2], [15.9, 42.2, 1], [15.9, 56.0, 1], [16.8, 42.7, 1], [16.8, 82.2, 1], [17.0, 172.2, 1], [17.5, 64.5, 1], [17.5, 194.7, 1], [17.9, 105.7, 1], [18.1, 88.3, 1], [18.2, 59.3, 1], [18.4, 137.8, 1], [18.5, 174.5, 1], [18.9, 74.6, 1], [18.9, 248.7, 1], [19.2, 148.9, 1], [19.5, 221.5, 2], [20.0, 234.1, 1], [20.7, 115.3, 1], [21.2, 42.5, 1], [22.0, 167.8, 1], [23.1, 40.0, 1], [23.2, 49.2, 1], [25.9, 37.4, 2], [26.8, 36.9, 2], [27.8, 42.4, 2], [33.6, 73.0, 2], [34.2, 57.4, 2], [35.2, 56.6, 2], [94.3, 138.1, 2], [96.6, 138.2, 2], [99.3, 139.6, 2], [144.1, 72.5, 1], [147.2, 72.9, 1], [306.3, 436.0, 10], [424.7, 601.9, 2], [557.3, 794.5, 4]], "BEB_cross_section_Å²": {"10 eV": 0.186, "12 eV": 0.551, "15 eV": 1.85, "20 eV": 5.51, "30 eV": 11.6, "50 eV": 17.6, "70 eV": 19.5, "100 eV": 19.8, "200 eV": 16.9, "500 eV": 10.6, "1000 eV": 6.62}, "its_peak": {"eV": 89, "Å²": 19.8}, "BEB_rate_coefficient_for_Maxwellian_electrons_m³_per_s": {"kT = 2 eV": {"value": 3.7e-16, "with_the_methods'_highest_and_lowest_ionisation_energies": [3.4e-16, 4.7e-16]}, "kT = 3 eV": {"value": 2.9e-15, "with_the_methods'_highest_and_lowest_ionisation_energies": [2.8e-15, 3.3e-15]}, "kT = 5 eV": {"value": 2e-14, "with_the_methods'_highest_and_lowest_ionisation_energies": [2e-14, 2.2e-14]}, "kT = 10 eV": {"value": 1.2e-13, "with_the_methods'_highest_and_lowest_ionisation_energies": [1.2e-13, 1.2e-13]}}, "on_G₀W₀'s_levels": {"G₀W₀_levels_[binding_eV,kinetic_eV,electrons,make-up]": [[8.9, 84.6, 2, "70% O 2p"], [9.1, 94.6, 1, "60% O 2p"], [9.4, 75.4, 1, "82% O 2p"], [9.8, 76.8, 1, "81% O 2p"], [9.8, 86.2, 1, "81% O 2p"], [10.2, 68.1, 1, "71% O 2p"], [10.4, 89.3, 1, "35% O 2p, 21% N 2p"], [10.8, 111.4, 1, "31% O 2p, 29% Cu 3d"], [10.9, 80.5, 1, "36% O 2p, 23% N 2p"], [11.7, 161.3, 1, "53% Cu 3d"], [11.7, 213.4, 1, "77% Cu 3d"], [11.8, 179.8, 1, "62% Cu 3d"], [12.0, 142.9, 1, "42% Cu 3d, 26% C 2p"], [12.4, 97.8, 2, "32% C 2p, 24% Cu 3d"], [12.5, 178.4, 1, "60% Cu 3d, 24% C 2p"], [12.6, 117.3, 1, "33% Cu 3d, 27% C 2p"], [12.6, 128.0, 2, "36% Cu 3d, 27% C 2p"], [12.9, 95.4, 1, "33% C 2p, 27% Cu 3d"], [12.9, 167.6, 1, "58% Cu 3d"], [13.3, 108.9, 1, "34% C 2p, 32% Cu 3d"], [13.4, 69.7, 1, "45% C 2p, 27% H 1s"], [13.5, 133.9, 1, "42% Cu 3d, 28% C 2p"], [13.6, 55.1, 1, "51% C 2p, 29% H 1s"], [13.6, 161.6, 1, "53% Cu 3d"], [14.0, 52.6, 1, "49% C 2p, 34% H 1s"], [14.1, 33.0, 1, "55% C 2p, 37% H 1s"], [14.5, 42.1, 1, "55% C 2p, 26% H 1s"], [14.5, 59.2, 1, "51% C 2p, 24% H 1s"], [14.8, 37.8, 2, "52% C 2p, 31% H 1s"], [14.9, 43.6, 1, "47% C 2p, 23% H 1s"], [14.9, 51.7, 1, "42% C 2p, 25% O 2p"], [15.1, 72.3, 1, "42% O 2p"], [15.4, 90.0, 1, "28% C 2p, 25% Cu 3d"], [15.7, 40.2, 1, "48% C 2p, 21% H 1s"], [15.7, 70.1, 1, "36% C 2p"], [16.5, 39.4, 1, "44% C 2p"], [16.5, 51.9, 1, "39% C 2p"], [17.1, 33.8, 2, "50% C 2p, 21% N 2p"], [17.3, 29.4, 1, "50% C 2p, 22% N 2p"], [17.4, 33.3, 1, "47% C 2p, 24% N 2p"], [19.0, 41.6, 2, "32% C 2p, 24% H 1s"], [20.7, 40.6, 2, "32% H 1s, 28% C 2s"], [22.9, 38.3, 2, "45% C 2s, 26% H 1s"], [23.9, 38.0, 2, "46% C 2s, 29% H 1s"], [24.3, 44.1, 2, "45% C 2s"], [28.7, 73.8, 2, "76% O 2s"], [29.0, 64.1, 2, "46% O 2s"], [29.9, 50.0, 2, "32% N 2s, 26% C 2s"], [80.9, 137.7, 5, "100% Cu 3p", "DFT's"], [82.4, 138.5, 1, "100% Cu 3p", "DFT's"], [125.1, 72.2, 2, "99% Cu 3s", "DFT's"], [280.4, 435.5, 10, "99% C 1s", "DFT's"], [394.0, 601.4, 2, "100% N 1s", "DFT's"], [521.3, 793.9, 4, "100% O 1s", "DFT's"]], "BEB_cross_section_Å²": {"10 eV": 0.171, "12 eV": 0.851, "15 eV": 2.56, "20 eV": 6.66, "30 eV": 13.3, "50 eV": 19.9, "70 eV": 22.0, "100 eV": 22.5, "200 eV": 19.4, "500 eV": 12.3, "1000 eV": 7.73}, "its_peak": {"eV": 92, "Å²": 22.5}, "BEB_rate_coefficient_for_Maxwellian_electrons_m³_per_s": {"kT = 2 eV": 4.8e-16, "kT = 3 eV": 3.8e-15, "kT = 5 eV": 2.5e-14, "kT = 10 eV": 1.4e-13}, "agreement": "Its first level, at 8.85 eV, is 4% above ωB97M-V's vertical ionisation energy. Its peak is 13% above that on Hartree–Fock's levels, and its rate at kT = 3 eV is 28% above theirs."}, "in_ωB97M-V": {"dipole_moment_D": 4.7, "mean_polarisability_Å³": 15.6}, "atoms_in_ωB97X-D3(BJ)_Å": "Cu 0.000 0.000 0.000; O -1.120 1.401 -0.146; H -1.876 1.268 -0.727; O 0.818 -1.523 0.565; C 2.155 -1.621 0.167; C 2.579 -3.082 0.054; C 2.331 -0.895 -1.173; N 1.644 0.416 -1.111; C 1.310 0.945 -2.439; C 2.403 1.413 -0.339; H 2.822 -1.135 0.915; H 1.951 -3.602 -0.688; H 3.637 -3.178 -0.242; H 2.442 -3.582 1.024; H 3.392 -0.764 -1.461; H 1.829 -1.486 -1.955; H 2.225 1.158 -3.021; H 0.724 1.865 -2.318; H 0.703 0.209 -2.985; H 2.625 1.020 0.661; H 1.793 2.321 -0.235; H 3.353 1.661 -0.848", "run_times": ["ωB97X-D3(BJ) relaxations of a neutral species, with its vibrations, and its single points in four functionals and with spin–orbit coupling, and its ions at that structure, its Hartree–Fock orbitals and its dipole in small fields, in PySCF (22 atoms): 3,750 s on 8 vCPUs (AMD EPYC).", "ωB97X-D3(BJ) single points of a neutral and its cation, with the neutral's Hartree–Fock orbitals and G0W0 levels, in PySCF (22 atoms): 777 s on 8 vCPUs (AMD EPYC)."]}